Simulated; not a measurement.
{"formula": "TbHoCl3", "space_group": "C2/m", "property": "band gap", "method": {"name": "HSE06, without phonons or spin–orbit coupling", "program": "our DFT code", "known_error": "In our tests on six semiconductors with 4f electrons in the core, HSE06's gap was narrower than the measured one, mostly an edge of absorption, by 0.35 eV on average and by up to 0.6."}, "notes": ["HSE06's band edges were sought on its k-mesh, at points where the ground state's bands lie at or near their edges, and where its own levels pointed to a narrower gap. So a place that symmetry doesn't fix is usually taken from those bands, and is only rough.", "Real 4f levels can lie within the gap, and absorb light below it.", "Coordinates of k are in the reciprocal axes of the conventional cell.", "The remaining notes are on the crystal's structure and ground state.", "Tb and Ho are calculated as trivalent, with their 4f electrons held in the core, so those moments and levels are left out. Their PAW files are pslibrary's, regenerated with an added f projector that was set by agreement with VASP."], "caution": "The crystal's structure or ground state is in some doubt; see the notes after the results.", "values": {"band_gap_eV": 1.25, "gap_type": "indirect", "valence_top_at": "near k = (0, 0.22, 0)", "conduction_bottom_at": "near k = (1, 0.41, 0)", "least_direct_gap_eV": 1.37, "least_direct_gap_at": "zone-boundary point k = (1, 0, −0.5)"}, "structure": {"cell": {"a": 14.958, "b": 3.799, "c": 10.044, "beta": 117.79}, "sites": [["Tb", "4i", 0.1375, 0, 0.2924], ["Ho", "4i", 0.4112, 0, 0.0511], ["Cl", "4i", 0.0506, 0, 0.7349], ["Cl", "4i", 0.2295, 0, 0.1161], ["Cl", "4i", 0.3433, 0, 0.4881]], "relaxed_in": "r²SCAN+rVV10", "starting_structure": "a calculated one from the Alexandria database"}, "ground_state": {"method": "r²SCAN+rVV10", "program": "our DFT code", "energy_above_hull_meV_per_atom": 0, "band_gap_eV": 0.83, "magnetic_order_without_4f_moments": "none"}, "notes_on_the_results": {"notes": ["The remaining notes are on the crystal's structure and ground state.", "The crystal's strongest bonds, judged by their lengths, formed layers before its relaxation, and now form a three-dimensional network."]}, "run_times": {"this_property": ["Our DFT code, HSE06 single point with band energies (10 atoms, 81 k-points, bands at 11 k-points): 9.1 min on 16 vCPUs (Intel Xeon)."]}}